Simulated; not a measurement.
{"kind": "the pinning of a ferroelectric domain wall by a point defect", "material": "HfO₂", "phase": "the polar orthorhombic phase (Pca2₁), with its long axis a, its polar and spacer layers of oxygen stacked along b, and its polar axis c. Its non-polar parent is taken as the cubic fluorite", "condition": "on its own relaxed lattice", "wall": "180° wall on (010), with the tetragonal pattern kept and the polar layers in register", "domains": "B is A under the operation (−a,b,−c) about a cation's site of the cubic fluorite. The tetragonal pattern is the oxygen columns' alternating shift along a.", "route": "As the wall moves, each oxygen stays within its own tetrahedron of cations.", "defect": "a vacancy of O, with a charge of +2", "site": "at (0.25, 0.25, 0.25) of the non-polar parent's cell. The oxygen's site has 4 cation neighbours in A and 4 in B", "method": "Plane-wave PAW DFT at 0 K, with no applied field and no zero-point energy, in our DFT code, whose builds are named with the runs below. The main method is r²SCAN+rVV10, on whose forces the structures were relaxed. The periodic cell has 216 sites and two walls, and is 45 Å long. Its vectors are held at the clean cell's, midway through a step. The defect repeats every 7.3 Å along the wall, one to 53 Å², and every energy is for that area. A uniform background balances its charge, with no correction. Its images make a charged sheet, whose field can attract a wall that is more polarisable than a domain. One wall was put at 4 places, 5.0 Å apart. At each, the defect began on its own site, wherever the switching had carried that, and its diffusion wasn't searched. Deep in a domain the defect lies 15.0 Å or more from either wall. Each time DFT relaxed it, the learned potential PET-MAD then relaxed 11 shaken copies, and DFT tried the lowest other forms that it found, and those from the wall's other places, if any. PET-MAD also relaxed up to 18 starts each time with one nearby oxygen moved by about 1 Å. DFT tried up to three low forms from those, and any like forms from the other places, short of a hop, which lowered none of the structures. A wall's stated distance leaves out any slide or lean of under a fifth of a step. At its lowest place, the host's moves and any empty site count from a clean cell whose wall lies only about there, which can shift them by 0.1 Å or more. A climbing elastic band joins each place to the next. It began on the clean wall's path, and on another too where PET-MAD found a lower one from other orders of the moving rows. The values in r²SCAN, PBEsol, LDA and HSE06 are single points on the main method's structures, stretched to each one's own lattice, which tend to agree better than separate relaxations would. At this wall the LDA can favour the form halfway through a step, where it usually has no point. So its barriers, which count from a band's ends, can lie far under its highest climbs, as they did by 21 to 69% in three alloys that are rich in Zr. Our DFT code's energies are on a shifted 2×2×1 k-mesh, at a cutoff of 540 eV (510 in HSE06). Its search for lower electronic states was on for each of those points, which were closed shells, without spin.", "numerical_checks": "For 55 cases in AlN, GaN and ZnO, a cell of 1.5 or 2 times the area, with longer columns, changed 54 bindings by 0.012 eV on average (7% of their mean size, and 0.15 eV at most, though some under 0.04 eV rose by half or more), and one by 0.22 eV, or 46% (GaN's N vacancy with a charge of +3, which took another form in the wider cell). But the barrier through the defect, less the clean wall's, fell in 46 of the 47 that have one, on average by about 100% of its mean size, and in nine enough to change its sign. For three defects in PbTiO₃, at 2.25 times the area, those two changes were 27% and 87%. For six at HfO₂'s Pbca wall, at twice the area, they were 7% and 104%, and for a charged vacancy the second changed sign. At another of HfO₂'s (010) walls three bindings fell by 8 to 38%, most for a charged vacancy that had held the wall partway through a step. So barriers, and such bindings, hold only for the cell that is named. Other walls of fluorites, and the niobates, hadn't been compared so. In 16 cases VASP's bindings on the same structures differed by 4% on average. Three times as many shaken copies changed none of 15 defects in AlN, HfO₂ and PbTiO₃ by over 1 meV, but shakes can miss a lower form altogether. Only fluorites can have had such starts, and the method says if they did. ", "series": ["The 180° wall on (010), with the tetragonal pattern kept and the polar layers in register, moving so that each oxygen stays within its own tetrahedron of cations, in HfO₂, on its own relaxed lattice, with a defect at (0.25, 0.25, 0.25) of the non-polar parent's cell, in a supercell of 216 sites, changing the defect", "The 180° wall on (010), with the tetragonal pattern kept and the polar layers in register, moving so that each oxygen stays within its own tetrahedron of cations, in HfO₂, with a vacancy of O, with a charge of +2, at (0.25, 0.25, 0.25) of the non-polar parent's cell, changing the biaxial strain", "The 180° wall on (010), with the tetragonal pattern kept and the polar layers in register, moving so that each oxygen stays within its own tetrahedron of cations, with a vacancy of O, with a charge of +2, at (0.25, 0.25, 0.25) of the non-polar parent's cell, in a supercell of 216 sites, changing the crystal"], "lab_check": "No measured wall energy, barrier or binding energy was found for HfO₂ or ZrO₂, so these values are unchecked. Of the first twelve 180° walls calculated in Hf₀.₅Zr₀.₅O₂, the main method's lowest is the one that is locally Pbca, which is the one that has been imaged (PMC8814215). That is a weak test, since earlier calculations agree. A preprint's line scans find more La at two of HfO₂'s walls than in the domains (arXiv:2603.15041), and our mark, set beforehand, was that La paired with a vacancy binds by over 0.05 eV at more than half of the walls. It does so at four of the six that were calculated, one of them by only 0.07 eV, and the other two give no binding, since the vacancy hops. That too is weak, as it tests only a sign, and our rule for telling a hop was settled after those runs.", "doubts": ["Some of these results are doubtful; see the notes after them."], "frame": "The wall lies in the xy plane, with the domain A above it and B below, and a step moves it upwards, so that B grows. From the non-polar parent, A's cations are shifted against its anions towards +x, and B's towards −x, and at a 90° wall both towards +z as well. A row is a line of atoms along x.", "meanings": "The binding energy is how far the lowest of the wall's places lies below the defect deep in the domain that it prefers. It's about zero or negative for a defect that repels the wall. It's counted from the named site, and another may be far lower even in a domain. The highest climb is the largest rise from any place to a later one as the wall passes, where steps beyond those calculated are taken to have the clean barrier.", "binding_energy_eV": {"r²SCAN+rVV10": 0.793, "r²SCAN": 0.738, "PBEsol": 0.758, "LDA": 0.858, "HSE06": 0.731}, "energy_deep_in_B_less_that_deep_in_A_eV": {"r²SCAN+rVV10": -0.001, "r²SCAN": 0.001, "PBEsol": 0.001, "LDA": 0.0, "HSE06": 0.002}, "clean_wall's_barrier_eV": {"r²SCAN+rVV10": 0.264, "r²SCAN": 0.282, "PBEsol": 0.234, "LDA": 0.191, "HSE06": 0.254}, "highest_climb_to_pass_the_defect_upwards_and_downwards_eV": {"r²SCAN+rVV10": [1.056, 1.057], "r²SCAN": [1.021, 1.02], "PBEsol": [0.992, 0.992], "LDA": [1.049, 1.049], "HSE06": [0.988, 0.985]}, "agreement": "The methods agree on the sign of the defect's binding energy to the wall, and span 15% of the largest value. The methods agree on the sign of the highest climb to pass the defect, in the harder direction, less the clean wall's barrier, and span 14% of the largest value.", "as_the_wall_passes": {"states": ["defect deep in A", "wall 3.4 Å below the defect", "top of band 1", "wall 0.0 Å below the defect", "top of band 2", "wall 1.3 Å above the defect", "top of band 3", "wall 10.0 Å above the defect", "defect deep in B"], "energies_eV": {"r²SCAN+rVV10": [0.0, -0.783, -0.774, -0.793, -0.768, -0.776, -0.038, -0.079, -0.001], "r²SCAN": [0.0, -0.711, -0.708, -0.738, -0.701, -0.703, -0.036, -0.078, 0.001], "PBEsol": [0.0, -0.751, -0.742, -0.758, -0.736, -0.744, -0.054, -0.08, 0.001], "LDA": [0.0, -0.858, -0.84, -0.84, -0.836, -0.852, -0.081, -0.088, 0.0], "HSE06": [0.0, -0.726, -0.72, -0.731, -0.713, -0.719, -0.067, -0.084, 0.002]}}, "in_r²SCAN+rVV10": {"clean_wall_energy_mJ_per_m2": 420, "single_domain": {"lattice_Å": {"a": 5.231, "b": 5.018, "c": 5.043}, "change_of_polarisation_as_the_wall_passes_by_Berry_phases_µC_per_cm2": 108.0}, "deep_in_A": {"a vacancy of O": {"distances_of_the_nearest_counter_ions_from_the_empty_site_Å": [2.1, 2.33, 2.46, 2.61]}, "furthest_move_of_a_host_atom": "Hf, by 0.47 Å"}, "deep_in_B": {"a vacancy of O": {"distances_of_the_nearest_counter_ions_from_the_empty_site_Å": [2.1, 2.33, 2.46, 2.62]}, "furthest_move_of_a_host_atom": "Hf, by 0.47 Å"}, "at_the_lowest_of_the_wall's_places": {"a vacancy of O": {"distances_of_the_nearest_counter_ions_from_the_empty_site_Å": [2.23, 2.24, 2.52, 2.53]}, "furthest_move_of_a_host_atom": "O, by 0.50 Å"}}, "from_the_last_filled_level_to_the_first_empty_one_on_the_k-mesh_deep_in_A_deep_in_B_and_at_the_lowest_place_eV": {"about": "The charged sheet bends the bands across this cell, which can narrow these by 1 eV or more, and in a squat cell its images can widen them. So they're neither the crystal's gap nor a lone defect's level.", "r²SCAN+rVV10": [2.98, 2.96, 2.85], "HSE06": [3.93, 3.91, 3.8], "with_the_walls_and_no_defect": {"r²SCAN+rVV10": 4.94, "HSE06": 6.09}}, "structure_in_r²SCAN+rVV10": {"about": "The atoms within 3.9 Å of the defect at the lowest of the wall's places, in Å from it.", "atoms": ["O 2.135 0.366 0.165", "O -2.146 0.362 -0.139", "Hf -1.217 -1.250 -1.395", "Hf 1.221 -1.255 1.389", "O 0.003 2.346 -0.001", "Hf 1.428 1.593 -1.330", "Hf -1.420 1.615 1.329", "O 0.158 0.500 -2.487", "O -0.202 0.540 2.542", "O 0.004 -2.612 -0.002", "O -0.537 -1.947 2.243", "O 0.516 -1.986 -2.263", "O 2.542 -2.168 0.039", "O -2.537 -2.175 -0.047", "O 2.212 -0.335 2.841", "O -2.255 -0.316 -2.809", "O 2.790 -0.211 -2.620", "O 2.055 2.282 2.296", "O -2.071 2.292 -2.300", "O -2.835 -0.230 2.657"]}, "notes_on_the_results": {"doubts": ["From 2 of its places all or part of the flat wall leant or moved, as it relaxed or in the search for lower forms."]}, "run_times": ["r²SCAN+rVV10 relaxation of the unit cell in our DFT code, with starts or steps proposed by the learned potential PET-MAD, and its Berry phases (12 atoms): 73 s on 8 vCPUs (AMD EPYC).", "r²SCAN+rVV10 relaxations and elastic bands of a clean wall in our DFT code, with starts or steps proposed by the learned potential PET-MAD (108 atoms): 2,751 s on 8 vCPUs (AMD EPYC).", "r²SCAN+rVV10 single points in our DFT code, with a search for lower electronic states (108 atoms): 905 s on 8 vCPUs (AMD EPYC).", "r²SCAN+rVV10 relaxations and elastic bands of the clean wall in the defect's cell, in our DFT code, with starts or steps proposed by the learned potential PET-MAD (216 atoms): 2,625 s on 32 vCPUs (AMD EPYC).", "r²SCAN+rVV10 relaxations of the defect with the wall at one place, in our DFT code, with starts or steps proposed by the learned potential PET-MAD, 6 runs (215 atoms): 554 to 739 s each on 16 vCPUs (AMD EPYC).", "r²SCAN+rVV10 relaxations in our DFT code, where the defect's forms at the wall's places differed, from each other's (215 atoms): 1,228 s on 16 vCPUs (AMD EPYC).", "a search by the learned potential PET-MAD for forms of the defect with one anion moved far, and r²SCAN+rVV10 relaxations in our DFT code of any low ones, 6 runs: 186 to 1,584 s each on 16 vCPUs (AMD EPYC, Intel Xeon).", "r²SCAN+rVV10 elastic bands of one step of the wall, in our DFT code, with starts or steps proposed by the learned potential PET-MAD, 3 runs (215 atoms): 2,014 to 3,887 s each on 16 vCPUs (AMD EPYC).", "r²SCAN+rVV10 single points in our DFT code, with a search for lower electronic states, 2 runs (215 to 216 atoms): 1,195 to 2,457 s each on 16 vCPUs (AMD EPYC).", "r²SCAN relaxation of the unit cell in our DFT code, with starts or steps proposed by the learned potential PET-MAD, and its Berry phases (12 atoms): 61 s on 8 vCPUs (AMD EPYC).", "r²SCAN single points in our DFT code, with a search for lower electronic states, 2 runs (215 to 216 atoms): 1,281 to 2,641 s each on 16 vCPUs (AMD EPYC).", "PBEsol relaxation of the unit cell in our DFT code, with starts or steps proposed by the learned potential PET-MAD, and its Berry phases (12 atoms): 63 s on 8 vCPUs (AMD EPYC).", "PBEsol single points in our DFT code, with a search for lower electronic states, 2 runs (215 to 216 atoms): 302 to 824 s each on 16 vCPUs (AMD EPYC).", "LDA relaxation of the unit cell in our DFT code, with starts or steps proposed by the learned potential PET-MAD, and its Berry phases (12 atoms): 55 s on 8 vCPUs (AMD EPYC).", "LDA single points in our DFT code, with a search for lower electronic states, 2 runs (215 to 216 atoms): 310 to 723 s each on 16 vCPUs (AMD EPYC).", "HSE06 relaxation of the unit cell in our DFT code, with starts or steps proposed by the learned potential PET-MAD (12 atoms): 63 s on 8 vCPUs (AMD EPYC).", "HSE06 single points in our DFT code, with a search for lower electronic states, 2 runs (215 to 216 atoms): 168 to 284 s each on one H200."]}